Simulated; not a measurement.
{"formula": "BaAlRuO6", "space_group": "P312", "property": "altermagnetism and spin splitting", "method": {"name": "r²SCAN", "program": "dft", "known_error": "Its classing of a given order agreed with a second analysis for all 137 antiferromagnets in our tests, so it is as sure as the calculated order and structure."}, "notes": ["These values belong to the calculated collinear order, which may well not be the real one, and another order would have others.", "The remaining notes are on the crystal's structure and ground state.", "r²SCAN can choose the wrong magnetic order, or give one to a crystal that really has none."], "caution": "The crystal's structure or ground state is in some doubt; see the notes after the results.", "values": {"is_altermagnet": false, "largest_spin_moment_within_a_sphere_μB": 0.52}, "structure": {"cell": {"a": 5.073, "c": 5.644}, "sites": [["Ba", "1a", 0, 0, 0], ["Al", "1d", "1/3", "2/3", 0.5], ["Ru", "1f", "2/3", "1/3", 0.5], ["O", "6l", 0.411, 0.0017, 0.6932]], "relaxed_in": "r²SCAN", "starting_structure": "a calculated one from the Alexandria database"}, "ground_state": {"method": "r²SCAN", "program": "dft", "energy_above_hull_meV_per_atom": 95, "magnetic_order": "antiferromagnetic"}, "notes_on_the_results": {"notes": ["In the calculated order, spins are opposed in 2/3 of the Ru–Ru pairs at 5.07 Å and in all at 5.64 Å. The real crystal's pattern can be another.", "It isn't an altermagnet, since a translation takes one spin's atoms to the other's, which makes the two spins' bands the same at every k-point. None of the orders that were searched is one.", "The remaining notes are on the crystal's structure and ground state.", "Without a U, the gap in r²SCAN of a compound with moments on an open d shell can be several times too narrow.", "The ground state leaves out spin–orbit coupling, which is strong on Ru, and can change or remove the moments, and with them the order and any gap."]}}